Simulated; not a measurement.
{"formula": "AgCoO2", "space_group": "P6_3/mmc", "property": "point defect", "of": {"defect": "Co vacancy"}, "method": {"name": "HSE06 supercell at one k-point, with the atoms held where r²SCAN left them after a search in PBEsol, and corrected for its size", "program": "VASP 6.6.1, with our DFT code for the band gap and the permittivities, and pydefect 0.10.1 for the correction"}, "notes": ["Charges from +1 to −3 were calculated, in a supercell of 96 atoms whose images lie 9.9 Å apart. There, at one mean-value k-point, away from Γ, VASP relaxed 30 defect structures with PBEsol, and then, with r²SCAN, the best at each charge that the defect held. A relaxation stops, often at its first step in the second functional, once it is predicted to gain under 4 meV more in the first or 8 meV in the second, and that gain is counted. One that runs out of steps may have up to 50 meV left. The size correction (after Kumagai and Oba) uses a static permittivity of 11.3 to 13.0 by axis.", "VASP then ran HSE06 on six of the defect's structures and on the perfect cell, with the atoms held. Those are the states that were stable in r²SCAN or might become so, and the hybrid hasn't tested any other charge. The valence-band top is the perfect cell's highest level, moved by r²SCAN's step from its k-point to the true top, and the gap of 2.8 eV is HSE06's by our DFT code.", "At a charge of −1 or above, the vacancy's holes can bond the anions around it in many ways. So further starting structures brought those anions together, or moved one towards the empty site. The most promising new structures, if any, were also relaxed in r²SCAN, and count where it finds them clearly lower. A still lower one isn't ruled out.", "HSE06 may make the gap of a non-magnetic compound of Co far too wide, as it does pyrite's by over 1 eV, so levels may lie nearer one edge or both than is given.", "The remaining notes are on the crystal's structure and ground state.", "r²SCAN puts Cu's and Ag's filled d levels too high, so such a compound's gap is typically 0.8 to 1.5 eV too narrow, and can close."], "caution": "Some of these results are doubtful; see the notes after them.", "values": {"host_band_gap_eV": 2.76, "stable_charges": [1, 0, -1, -2, -3], "transition_levels": [{"charges": "+1/0", "above_valence_band_eV": 0.61, "below_conduction_band_eV": 2.15}, {"charges": "0/-1", "above_valence_band_eV": 1.28, "below_conduction_band_eV": 1.49}, {"charges": "-1/-2", "above_valence_band_eV": 1.54, "below_conduction_band_eV": 1.22}, {"charges": "-2/-3", "above_valence_band_eV": 1.99, "below_conduction_band_eV": 0.77}]}, "structure": {"cell": {"a": 2.859, "c": 12.282}, "sites": [["Ag", "2c", "1/3", "2/3", 0.25], ["Co", "2a", 0, 0, 0], ["O", "4f", "1/3", "2/3", 0.0778]], "relaxed_in": "r²SCAN", "starting_structure": "a calculated one from the Materials Project"}, "ground_state": {"method": "r²SCAN", "program": "our DFT code", "energy_above_hull_meV_per_atom": 0, "magnetic_order": "none"}, "notes_on_the_results": {"notes": ["As the Fermi level rises through the gap, the defect's charge goes from +1 to 0, then −1, then −2, then −3. (+1/0) lies 0.61 eV above the valence-band top and 2.15 eV below the conduction-band bottom. (0/−1) lies 1.28 eV above the valence-band top and 1.49 eV below the conduction-band bottom. (−1/−2) lies 1.54 eV above the valence-band top and 1.22 eV below the conduction-band bottom. (−2/−3) lies 1.99 eV above the valence-band top and 0.77 eV below the conduction-band bottom.", "Counting from the valence-band top, the study from r²SCAN's energies, in the same gap, has (+1/0) at 1.12 eV; (0/−1) at 1.75 eV; (−1/−2) at 2.14 eV; (−2/−3) at 2.45 eV.", "At a charge of −3, its 6 nearest O (at first 1.91 Å away) move about 0.15 Å outwards. At a charge of −2, with one unpaired electron and 50% of the atoms' spin on one Co, its 6 nearest O (at first 1.91 Å away) move about 0.15 Å outwards. At a charge of −1, with two unpaired electrons and 58% of the atoms' spin on two Co, its 6 nearest O (at first 1.91 Å away) move about 0.15 Å outwards. At a charge of 0, with three unpaired electrons and 64% of the atoms' spin on three Co, its 6 nearest O (at first 1.91 Å away) move about 0.2 Å outwards. At a charge of +1, with two unpaired electrons and 61% of the atoms' spin on two Co and two O, its 6 nearest O (at first 1.91 Å away) move about 0.2 Å outwards.", "At a charge of −1, HSE06 leaves a force of 1.4 eV/Å, net of any in the perfect cell, on an atom, so that state might gain up to some tenths of an eV by relaxing.", "Each charge's spin was chosen at a k-point that splits degenerate levels, and in PBEsol unless another came close there, so a higher one may be the true one. The host's Co may turn high-spin beside a defect, which wasn't sought, so lower states may have been missed."], "on_the_method": {"known_error": "This sort of defect wasn't checked systematically, but donors' levels deeper than 0.1 eV were 0.3 eV from measured ones on average, and anion vacancies' 0.5 eV."}}, "run_times": {"this_property": ["Our DFT code, r²SCAN single point (8 atoms, 128 k-points): 3 s on 4 vCPUs (AMD EPYC 9R45).", "Our DFT code, HSE06 single point with band energies (8 atoms, 300 k-points, bands at 4 k-points): 50 s on 16 vCPUs (Intel Xeon).", "Our DFT code, r²SCAN single point with band energies (8 atoms, 300 k-points, bands at 4 k-points): 6 s on 4 vCPUs (Intel Xeon).", "Our DFT code, r²SCAN DFPT Γ-point phonons, permittivity and Born charges with their ground state (8 atoms, 363 k-points, further k-points of its own for the field's response): 21 s on 16 vCPUs (AMD EPYC).", "pydefect, finite-size charge corrections, 42 runs: 2 to 7 s each on 4 vCPUs, summing to 2.0 min.", "Its runs, timed or not, include those on the perfect crystal, and the semilocal search for the defect's structures."]}}